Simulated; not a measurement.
{"subject": "Diffusion of one Ir adatom on Ir(111) with Pt in a quarter of its top layer", "series": ["Ir adatoms on Ir(111), with a solute in a quarter of its top layer, in which the solute changes"], "substrate": "The cell has Ir₆₀Pt₄ and one adatom, in 10.84 × 10.84 Å at 60°, and is 22.1 Å high. It was cut from the fcc crystal (a = 3.834 Å in r²SCAN+rVV10), with close-packed rows along x, and its lowest 32 atoms are held. The added element's arrangement is a chosen model, p(2×2), and wasn't compared with others, such as mixed, clustered or misfitted ones. The clean slab was relaxed in each semilocal method, also from one random shake, which found nothing lower by over 0.02 eV. No other reconstruction was tried, whatever the real face does.", "method": {"r²SCAN+rVV10": "Plane-wave PAW in the DFT code, with a cutoff of 570 eV (the middle of a smooth one), 3 × 3 k-points centred on Γ, Gaussian smearing of 0.15 eV extrapolated to zero, and a dipole correction. Spin is collinear, with a free moment. Each site and saddle is converged to 0.03 eV/Å on DFT's own forces, and each saddle's DFT curvature along its path is negative or nearly zero, unless a doubt says otherwise. Forces had an SCF tolerance of 1e-6 eV an atom, which is looser than the default. Each energy had the default, and the program's search for lower electronic states.", "PBEsol": "Converged in the same way at its own lattice constant (-0.1%), with a cutoff of 420 eV. Its points began at r²SCAN+rVV10's, and it had no search of its own for other sites or paths.", "RPBE": "Converged in the same way at its own lattice constant (+1.4%), with a cutoff of 420 eV. Its points began at r²SCAN+rVV10's, and it had no search of its own for other sites or paths.", "search": "The learned potential PET-MAD-S v1.6.0, corrected to this case's 20 r²SCAN+rVV10 points, proposed the structures. From 10 unlike places it found 4 sites and traced 3 paths between sites, and 5 exchanges with one surface atom, of which DFT followed the lowest if it came within about 0.6 eV of the hops. Every energy here is DFT's, but which sites a saddle joins, and the stability of each point in other directions, rest on that corrected potential. An exchange that DFT didn't follow can still end far below the adatom's lowest site.", "left_out": "The energies have no zero-point or thermal part, and no spin–orbit coupling. The cell is neutral, and the surface has no defects but those named."}, "known_errors": ["No measurement on a strained, capped, alloyed or partly covered metal was compared. Against 87 measured barriers on flat faces, mostly of metals, r²SCAN+rVV10's median error is 26% (0.08 eV), more often too high than too low, which misses our mark of 20%. Between cases that share an adatom or a substrate and differ by over 0.1 eV, it has the right order in 169 of 186 pairs, with a mean error of 47% of the mean difference. The measurements have errors too, and those of different laboratories sometimes differ severalfold. On the 67 that all three have, the median errors are 25% in r²SCAN+rVV10, 26% in PBEsol and 19% in RPBE.", "Against 26 measured adsorption energies of metal atoms, nearly all on metals, r²SCAN+rVV10's median error is 26% (0.53 eV; always guessing the measured median gives 15%), and it binds too strongly in 21. That misses our mark of 10%.", "A harder search from other starts, begun on another potential, was made for 24 random cases of this sort. It changed none of 31 barriers by over 0.03 eV, and 2 more had a value in only one of the searches. Rearranged structures are only met by chance, and it met one over 0.1 eV below the usual search's lowest in 1 of those cases. In one its lowest site was 1.6 eV (20%) higher.", "In 15 random cases on flat metals, two more layers with a finer k-mesh and more vacuum changed barriers by a mean of 0.01 eV (2% of their mean size) and at most 0.03 eV, and adsorption energies by a mean of 0.04 eV (1% or less of their mean size) and at most 0.14 eV. In 1 case the larger cell gave no barrier. In one more the two cells' lowest sites were unlike structures, 2.8 eV apart.", "In 11 random cases on flat metals, a wider cell changed barriers by a mean of 0.01 eV (3% of their mean size) and at most 0.07 eV, and adsorption energies by a mean of 0.04 eV (1% of their mean size) and at most 0.11 eV. In one more the two cells' lowest sites were unlike structures, 1.1 eV apart."], "meanings": "An adsorption energy is from the clean slab and the free atom, and is negative where the atom binds. A barrier for hopping is the highest saddle on the lowest route that was found from the adatom's lowest site to a copy of it, less that site's energy. A structure counts as rearranged, and not as a site, if an atom of the slab has left its place, or if the adatom lies over 2 Å below where it would touch the slab from above (by covalent radii).", "energies_eV": {"barrier for hopping, in the easiest direction": {"r²SCAN+rVV10": 0.893, "PBEsol": 0.92, "RPBE": 0.875}, "adsorption energy": {"r²SCAN+rVV10": -5.565, "PBEsol": -6.259, "RPBE": -4.839}}, "agreement_between_methods": ["The barrier for hopping spans 0.045 eV among these 3 methods, or 5% of their mean size.", "The adsorption energy spans 1.420 eV among these 3 methods, or 26% of their mean size.", "They agree on the sign of each energy that more than one of them gives."], "rates_per_second": {"about": "At 25, 100, 250 and 400 °C, for crossing one copy of that saddle from the site that its barrier counts from, by transition-state theory with no tunnelling or recrossing. Every method takes r²SCAN+rVV10's prefactors, which treat the adatom alone, on a held slab, as a quantum harmonic oscillator. The prefactors haven't been checked against measurements, and an error of 0.1 eV in a barrier changes a rate 49-fold at 25 °C and 5.6-fold at 400 °C.", "hopping, in the easiest direction": {"prefactor": "2.7e12, 2.7e12, 2.7e12, 2.7e12 (from vibrations of 2.9, 2.9 and 4.9 THz at the site, and 3.0 and 4.9 THz across the saddle)", "r²SCAN+rVV10": "2.2e-3, 2.3e0, 6.7e3, 5.5e5", "PBEsol": "7.5e-4, 1.0e0, 3.7e3, 3.4e5", "RPBE": "4.3e-3, 4.1e0, 9.9e3, 7.5e5", "fastest_over_slowest": "5.8, 4.1, 2.7, 2.2"}}, "routes_in_r²SCAN+rVV10": {"barrier for hopping, in the easiest direction": "Routes of this height span the whole plane. On the corrected potential one of them has 4 moves, of 1.3, 1.9, 1.9 and 1.3 Å, and advances by (5.4, 0.0) Å."}, "sites_and_saddles_in_r²SCAN+rVV10": {"lowest site": {"place": "an hcp hollow (above an atom of the second layer)", "nearest_neighbours_A": "3 Ir at 2.44", "height_over_the_clean_slab's_outermost_atom_A": 1.72, "most_displaced_atom_of_the_slab": "Ir, by 0.16 Å", "adatom's_Bader_charge_e": -0.05, "adatom's_Hirshfeld_moment_muB": 0.87, "cell's_moment_muB": 1.56, "change_in_the_work_function_eV": -0.46, "atoms_around_the_adatom_A": "Ir 0.00 0.00 0.00; Ir 1.48 0.85 -1.74; Ir -1.48 0.85 -1.74; Ir 0.00 -1.71 -1.74; Pt 2.73 -1.58 -1.71; Pt 0.00 3.15 -1.71; Pt -2.73 -1.58 -1.71; Ir 0.00 0.00 -3.96"}, "saddle of the hop": {"energy_over_the_lowest_site_eV": 0.893, "place": "a bridge", "nearest_neighbours_A": "1 Ir at 2.36, 1 Pt at 2.49", "height_over_the_clean_slab's_outermost_atom_A": 1.88, "most_displaced_atom_of_the_slab": "Pt, by 0.13 Å", "adatom's_Bader_charge_e": 0.0, "adatom's_Hirshfeld_moment_muB": 1.34, "cell's_moment_muB": 2.05, "change_in_the_work_function_eV": -0.5, "adatom's_rough_share_of_the_motion_along_the_path": 0.93, "atoms_around_the_adatom_A": "Ir 0.00 0.00 0.00; Ir -0.62 -1.16 -1.96; Pt 0.83 1.40 -1.89; Ir -1.90 1.29 -1.92; Ir 2.10 -1.03 -1.92; Ir -3.32 -1.07 -1.98; Ir 0.78 -3.44 -1.98"}, "other site 1": {"energy_over_the_lowest_site_eV": 0.105, "place": "an fcc hollow (above no atom of the second layer)", "nearest_neighbours_A": "3 Ir at 2.46", "height_over_the_clean_slab's_outermost_atom_A": 1.81, "most_displaced_atom_of_the_slab": "Ir, by 0.13 Å", "adatom's_Bader_charge_e": -0.05, "adatom's_Hirshfeld_moment_muB": 1.1, "cell's_moment_muB": 2.51, "change_in_the_work_function_eV": -0.5, "atoms_around_the_adatom_A": "Ir 0.00 0.00 0.00; Ir 0.00 1.65 -1.81; Ir -1.43 -0.83 -1.81; Ir 1.43 -0.83 -1.81; Pt -2.74 1.58 -1.81; Pt 2.74 1.58 -1.81; Pt 0.00 -3.16 -1.81"}}, "clean_surface": {"work_function_eV": {"r²SCAN+rVV10": 5.57, "PBEsol": 5.57, "RPBE": 5.31}, "top_layer's_d_band_centre_from_the_Fermi_level_eV": {"r²SCAN+rVV10": {"Ir": -2.26, "Pt": -2.96}}}, "free_atom": {"moment_muB": {"r²SCAN+rVV10": 3.0, "PBEsol": 3.0, "RPBE": 3.0}}, "run_times": ["r²SCAN+rVV10 relaxation of a bulk metal in the DFT code (1 atoms): 12 s on 8 vCPUs (AMD EPYC).", "r²SCAN+rVV10 relaxation of a clean slab (64 atoms): 881 s on 16 vCPUs (AMD EPYC).", "search for sites and paths on the learned potential PET-MAD-S v1.6.0 (65 atoms): 334 s on 8 vCPUs (AMD EPYC).", "r²SCAN+rVV10 single points that steer the search in the DFT code, 7 runs (65 atoms): 138 to 746 s each on 16 vCPUs (AMD EPYC, Intel Xeon).", "search for sites and paths on the learned potential PET-MAD-S v1.6.0, corrected to the DFT points so far, 2 runs (65 atoms): 336 to 993 s each on 8 vCPUs (AMD EPYC).", "r²SCAN+rVV10 points that settle a minimum, and its search for lower states, in the DFT code, 2 runs (65 atoms): 621 to 1,172 s each on 16 vCPUs (AMD EPYC, Intel Xeon).", "r²SCAN+rVV10 points that settle a saddle, and its search for lower states, in the DFT code (65 atoms): 662 s on 16 vCPUs (AMD EPYC).", "r²SCAN+rVV10 single point of a clean slab, with the search for lower states, in the DFT code (64 atoms): 1,015 s on 16 vCPUs (Intel Xeon).", "r²SCAN+rVV10 states of a free atom in the DFT code (1 atoms): 242 s on 8 vCPUs (AMD EPYC).", "r²SCAN+rVV10 single points for the adatom's vibrations in the DFT code, 2 runs (65 atoms): 618 to 814 s each on 16 vCPUs (AMD EPYC, Intel Xeon).", "PBEsol relaxation of a bulk metal in the DFT code (1 atoms): 8 s on 8 vCPUs (AMD EPYC).", "PBEsol relaxation of a clean slab, 2 runs (64 atoms): 74 to 390 s each on 16 vCPUs (AMD EPYC, Intel Xeon).", "PBEsol single point of a clean slab, with the search for lower states, in the DFT code (64 atoms): 454 s on 16 vCPUs (Intel Xeon).", "PBEsol states of a free atom in the DFT code (1 atoms): 30 s on 8 vCPUs (AMD EPYC).", "PBEsol points that settle a minimum, and its search for lower states, in the DFT code, 2 runs (65 atoms): 360 to 378 s each on 16 vCPUs (Intel Xeon).", "PBEsol points that settle a saddle, and its search for lower states, in the DFT code (65 atoms): 405 s on 16 vCPUs (Intel Xeon).", "RPBE relaxation of a bulk metal in the DFT code (1 atoms): 9 s on 8 vCPUs (AMD EPYC).", "RPBE relaxation of a clean slab, 2 runs (64 atoms): 28 to 377 s each on 16 vCPUs (Intel Xeon).", "RPBE single point of a clean slab, with the search for lower states, in the DFT code (64 atoms): 279 s on 16 vCPUs (Intel Xeon).", "RPBE states of a free atom in the DFT code (1 atoms): 49 s on 8 vCPUs (AMD EPYC).", "RPBE points that settle a minimum, and its search for lower states, in the DFT code, 2 runs (65 atoms): 554 to 677 s each on 16 vCPUs (AMD EPYC, Intel Xeon).", "RPBE points that settle a saddle, and its search for lower states, in the DFT code (65 atoms): 373 s on 16 vCPUs (AMD EPYC)."]}